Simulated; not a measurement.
{"formula": "MgHfCoIr", "space_group": "F-43m", "property": "Bader charges", "method": {"name": "r²SCAN, with Bader's analysis of the density", "program": "our DFT code", "known_error": "In our tests on over 100 crystals, our DFT code's and VASP's mean charges of an element differed by 0.01 e in the median, and by about 0.3 e at most, in perchlorates, where our DFT code's match a calculation with all the electrons."}, "notes": ["A Bader charge is not an oxidation state: in a salt it's usually smaller, and in an alloy it also counts how the atoms share the space.", "Our own script averages the atoms' charges, and gives any maximum of the density on a bond between two like atoms of a non-metal or metalloid to those atoms.", "Electrons between the atoms, as in an electride, count as an atom's unless the density has a maximum there.", "The values leave out spin–orbit coupling.", "The remaining notes are on the crystal's structure and ground state.", "r²SCAN puts the magnetic metals Cr, Fe and Co too low in energy beside many of their compounds, so one that has been made can seem unstable, most of all where that element is among its competing phases.", "A non-collinear magnetic order, of which none was calculated, may be lower.", "r²SCAN can give a metal moments that are too large, or that the real one lacks, and can choose the wrong order."], "caution": "The crystal's structure or ground state is in some doubt; see the notes after the results.", "structure": {"cell": {"a": 6.276}, "sites": [["Mg", "4a", 0, 0, 0], ["Hf", "4b", 0.5, 0.5, 0.5], ["Co", "4c", 0.25, 0.25, 0.25], ["Ir", "4d", 0.75, 0.75, 0.75]], "relaxed_in": "r²SCAN", "starting_structure": "a calculated one from the Alexandria database"}, "values": {"mean_charges_e": {"Mg": 1.6, "Hf": 1.59, "Co": -0.75, "Ir": -2.44}, "mean_basin_volumes_Å3": {"Mg": 5.0, "Hf": 13.0, "Co": 16.6, "Ir": 27.1}}, "ground_state": {"method": "r²SCAN", "program": "our DFT code", "energy_above_hull_meV_per_atom": 17, "magnetic_order": "antiferromagnetic"}, "notes_on_the_results": {"notes": ["The remaining notes are on the crystal's structure and ground state.", "In its magnetic order, a distortion strains the crystal by up to 0.6%, which is averaged out in the structure that is given."]}, "run_times": {"this_property": ["Our DFT code, r²SCAN single point with Bader charges (8 atoms, 1,728 k-points, spin-polarised): 66 s on 16 vCPUs (AMD EPYC)."]}}